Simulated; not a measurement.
{"formula": "Bi3ScO6", "space_group": "P2_1/c", "property": "band gap under pressure", "method": {"name": "r²SCAN, from cells of slightly less and more volume with the shape and atoms relaxed, at 0 K", "program": "dft", "known_error": "In our tests of r²SCAN on nine mostly stiff crystals without moments, the gap's dE/d ln V was on average 1.0 eV from the measured one and its dE/dP 7 meV per GPa, though a soft crystal's error per GPa can be many times that."}, "notes": ["The slopes leave out spin–orbit coupling, which can change them.", "The remaining notes are on the crystal's structure and ground state.", "With spin–orbit coupling a gap in r²SCAN is usually too narrow, so it needn't be nearer the real one than the gap without."], "caution": "Some of these results are doubtful; see the notes after them.", "values": {"gap_slope_with_pressure_meV_per_GPa": 5.7, "gap_slope_with_log_volume_eV": -0.73, "least_direct_gap_slope_with_log_volume_eV": 0.14, "hydrostatic_bulk_modulus_GPa": 127}, "structure": {"cell": {"a": 5.677, "b": 6.205, "c": 10, "beta": 123.83}, "sites": [["Bi", "2a", 0, 0, 0], ["Bi", "4e", 0.2321, 0.0329, 0.7446], ["Sc", "2d", 0.5, 0, 0.5], ["O", "4e", 0.1209, 0.1641, 0.4425], ["O", "4e", 0.2793, 0.6994, 0.4275], ["O", "4e", 0.4105, 0.0567, 0.2653]], "relaxed_in": "r²SCAN", "starting_structure": "a calculated one from the Alexandria database"}, "ground_state": {"method": "r²SCAN", "program": "dft", "energy_above_hull_meV_per_atom": 72, "band_gap_eV": 2.7, "band_gap_with_spin_orbit_eV": 2.33, "magnetic_order": "none"}, "notes_on_the_results": {"notes": ["With 2% less and more volume (steps of 0.02 in ln V), and the shape and atoms relaxed, the pressure changes by +2.67 and −2.42 GPa, which is a bulk modulus of 127 GPa. Each 1% of volume changes a by 0.29%, b by 0.30% and c by 0.40%, and the angles too.", "The r²SCAN gap changes by +13 meV when squeezed and by −16 meV when stretched, so dE/d ln V is −0.73 eV and dE/dP is 5.7 meV per GPa.", "The least direct gap changes by −3 meV when squeezed and by +3 meV when stretched, so its dE/d ln V is 0.14 eV and its dE/dP is −1.1 meV per GPa.", "A slope of under 1 eV in the volume is within the method's error, so even its sign is unsure.", "The remaining notes are on the crystal's structure and ground state.", "Another structure of this formula, one from Alexandria in space group R-3, lies 13 meV per atom below the crystal.", "Without spin–orbit coupling, a wide gap in r²SCAN of an oxide of Bi is typically within about 10% of the measured edge of absorption."]}, "run_times": {"this_property": ["r²SCAN relaxation in a fixed cell, 7 runs (20 atoms, 140 k-points): from 13 s (2 steps) to 36 s (6 steps) on 16 vCPUs (AMD EPYC), summing to 3.0 min.", "r²SCAN single point with band energies, 3 runs (20 atoms, 36 k-points, bands at 57 k-points): 9 to 11 s each on 16 vCPUs (AMD EPYC), summing to 30 s.", "Together these used 56 vCPU-minutes."]}}